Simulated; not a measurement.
{"formula": "(H3O)In(HPO3)2", "space_group": "P6_3mc", "property": "refractive index and optical absorption", "method": {"name": "r²SCAN+rVV10 by independent particles, moved to HSE06's gap, without excitons, local fields, phonons or spin–orbit coupling", "program": "dft", "known_error": "In our tests on 54 crystals with direct gaps over 1.2 eV, it missed the refractive index measured below the gap by 3% on average, while Abbe numbers were about a quarter too high, and absorption near the edge was often only half the measured."}, "notes": ["Local fields would lower the index and the absorption most for light polarised perpendicular to its layers. In our tests on four layered semiconductors, that index less the one within the layers was 0.2 to 0.6 too high, so a large birefringence may be half the real one, and a small one many times too small or of the wrong sign.", "The remaining notes are on the crystal's structure and ground state.", "The gap in r²SCAN+rVV10 is typically 20 to 30% too narrow, by our tests."], "caution": "The crystal's structure or ground state is in some doubt; see the notes after the results.", "structure": {"cell": {"a": 5.52, "c": 12.239}, "sites": [["In", "2b", "1/3", "2/3", 0], ["H", "2a", 0, 0, 0.0477], ["H", "2b", "1/3", "2/3", 0.7421], ["H", "6c", 0.2346, 0.7654, 0.3335], ["P", "2a", 0, 0, 0.4336], ["P", "2b", "1/3", "2/3", 0.6285], ["O", "2b", "1/3", "2/3", 0.3091], ["O", "6c", 0.1515, 0.8485, 0.8916], ["O", "6c", 0.4858, 0.5142, 0.5941]], "relaxed_in": "r²SCAN+rVV10", "starting_structure": "a measured one from the Crystallography Open Database"}, "values": {"refractive_index_at_long_wavelengths": 1.6, "electronic_permittivity": 2.56, "refractive_index_at_589_nm": 1.61, "refractive_index_at_589_nm_by_polarisation": {"across c": 1.63, "along c": 1.59}, "birefringence_at_long_wavelengths": 0.042, "birefringence_at_589_nm": 0.042, "abbe_number": 65, "onset_of_direct_absorption_at_1_per_μm_eV": 6.95, "onset_above_band_gap_eV": 1.03, "onset_of_direct_absorption_at_10_per_μm_eV": 7.3, "direct_absorption_at_589_nm_per_μm": 0, "efficiency_of_an_ideal_solar_cell_0.5_μm_thick_by_direct_absorption_percent": 0.0}, "ground_state": {"method": "r²SCAN+rVV10", "program": "dft", "energy_above_hull_meV_per_atom": 55, "magnetic_order": "none"}, "notes_on_the_results": {"notes": ["Every transition is moved up by 1.18 eV, which makes the least direct gap 5.92 eV, as in HSE06. That is also its band gap.", "The transition across r²SCAN+rVV10's least direct gap, at Γ, is forbidden or nearly so: its Kane energy 2|p|²/m is under 0.01 eV. The first transition at that point whose mean Kane energy is 1 eV or more lies 1.06 eV higher.", "Direct absorption that is under 1 per μm, but can still matter in a thick piece, begins at the least direct gap of 5.92 eV.", "The polarisations' onsets lie close together: their spread, from where one reaches 1 per μm to where all do, is 0.04 eV.", "Up to 13 eV, the mean ε₂, smoothed, has peaks of 1.4 at 8.1 eV, 1.2 at 8.7 eV, 3.0 at 11.3 eV and 3.2 at 12.4 eV.", "The onsets share the error of HSE06's gap. In our tests on crystals other than halides to which it gave 4 to 6 eV, HSE06 missed 14 measured band gaps by 0.4 eV on average, nearly always too narrow, and 28 edges of absorption by as much, either way.", "The remaining notes are on the crystal's structure and ground state.", "Its cell's c ends 7% shorter than in the measured structure from which it began. The calculation leaves out thermal and zero-point expansion."]}, "run_times": {"this_property": ["HSE06 single point with band energies (30 atoms, 32 k-points, bands at 2 k-points): 30 s on 16 vCPUs (AMD EPYC).", "r²SCAN+rVV10 single point with independent-particle optics, 2 runs (30 atoms, 75 k-points): 32 s (1 k-point for the optics, 51 empty bands) and 7.4 min (77 empty bands) on 4 vCPUs (AMD EPYC).", "Together these used 40 vCPU-minutes."]}}